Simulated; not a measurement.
{"formula": "Ru2HfSn", "space_group": "Fm-3m", "property": "relaxed structure and ground state", "method": {"name": "LAK", "program": "VASP 6.6.1", "in_general": "The crystal is relaxed with density functional theory in VASP, a plane-wave PAW code, using LAK, a meta-GGA functional, with spin. DFT starts from a learned potential's guess (PET-MAD or PET-OMat) where that lies near the starting structure, and from the starting structure too where the guess goes far. A few collinear magnetic orders are tried wherever a moment survives, and the relaxation keeps the starting symmetry unless such an order lowers it. All this is at 0 K, for perfectly ordered crystals, without zero-point energy, spin–orbit coupling, a Hubbard U or long-range dispersion forces. VASP gives the energies, forces and stresses, and our own optimiser moves the atoms and the cell, with the stress corrected for the finite cutoff."}, "structure": {"cell": {"a": 6.484}, "sites": [["Ru", "8c", 0.25, 0.25, 0.25], ["Hf", "4a", 0, 0, 0], ["Sn", "4b", 0.5, 0.5, 0.5]], "relaxed_in": "LAK", "starting_structure": "a calculated one from the Materials Project", "before_relaxation": {"space_group": "Fm-3m", "cell": {"a": 6.402}, "sites": [["Ru", "8c", 0.25, 0.25, 0.25], ["Hf", "4a", 0, 0, 0], ["Sn", "4b", 0.5, 0.5, 0.5]]}}, "values": {"volume_Å3_per_atom": 17.04, "density_g_per_cm3": 12.17, "formation_energy_eV_per_atom": -0.68, "band_gap_eV": 0.0, "magnetic_order": "none"}, "notes_on_the_results": {"notes": ["Relaxed Ru₂HfSn: space group Fm-3m, 4 atoms in the primitive cell, 17.04 Å³ per atom, 12.17 g/cm³", "Neighbours: Ru has 4 Hf at 2.81 Å, 4 Sn at 2.81 Å and 6 Ru at 3.24 Å. Hf has 8 Ru at 2.81 Å and 6 Sn at 3.24 Å. Sn has 8 Ru at 2.81 Å and 6 Hf at 3.24 Å.", "Formation energy: −0.680 eV per atom, from hcp Ru (space group P6_3/mmc), hcp Hf (space group P6_3/mmc) and grey Sn (space group Fd-3m).", "Magnetism: no moments. No lower state came from starting with parallel spins.", "Band gap (LAK): none, or under 0.05 eV, as the valence and conduction bands touch or nearly do. They are at most 0.04 eV apart, and the search goes no further. The density of states at the Fermi level, averaged over about 0.1 eV, is under 0.02 per eV per atom."]}, "run_times": {"this_calculation": ["The learned potential PET-MAD, first guess at the structure, which DFT may not use (4 atoms): 13 s on 4 vCPUs (AMD EPYC).", "VASP, LAK single point, 3 runs (4 atoms, light settings): from 38 s (7×7×7 k-mesh) to 72 s (7×7×7 k-mesh, spin-polarised) on 4 vCPUs (AMD EPYC), summing to 2.8 min.", "The learned potential PET-OMat, finite-difference Hessian to precondition DFT's relaxation, 2 runs (4 atoms): 9 to 10 s each on 4 vCPUs (AMD EPYC).", "VASP, LAK relaxation (4 atoms, 7×7×7 k-mesh, 4 steps): 2.9 min on 4 vCPUs (AMD EPYC).", "VASP, LAK relaxation (4 atoms, 12×12×12 k-mesh, 3 steps): 3.3 min on 16 vCPUs (AMD EPYC).", "VASP, LAK single point with band energies (4 atoms, 9×9×9 k-mesh, bands at 259 k-points): 5.5 min on 4 vCPUs (AMD EPYC).", "Together these used 99 vCPU-minutes."]}}